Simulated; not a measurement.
{"formula": "Li3FeAl2O6", "space_group": "C2/m", "property": "band gap", "method": {"name": "HSE06, without phonons or spin–orbit coupling", "program": "dft", "known_error": "In our tests on 44 magnetic insulators of 3d metals, HSE06 missed the measured gap, mostly an edge of absorption, by 0.7 eV on average, and was usually too wide."}, "notes": ["Whether the gap is direct is judged in the zone of the magnetic cell, which is twice as large as the crystal's primitive cell and folds its bands.", "Excitations within a partly filled d shell can absorb light far below this gap.", "The remaining notes are on the crystal's structure and ground state.", "r²SCAN+U can choose the wrong magnetic order, or give one to a crystal that really has none."], "structure": {"cell": {"a": 4.946, "b": 8.568, "c": 5.034, "beta": 109.13}, "sites": [["Li", "2a", 0, 0, 0], ["Li", "4g", 0, 0.3312, 0], ["Fe", "2d", 0, 0.5, 0.5], ["Al", "4h", 0, 0.1666, 0.5], ["O", "4i", 0.2245, 0, 0.7204], ["O", "8j", 0.2474, 0.3257, 0.7188]], "relaxed_in": "r²SCAN+U (U = 2.5 eV on Fe)", "starting_structure": "a calculated one from the Materials Project"}, "values": {"band_gap_eV": 3.8, "gap_type": "indirect, but nearly direct", "least_direct_gap_eV": 3.82, "sizes_of_the_largest_moments_within_atomic_spheres_μB": {"Fe": 4.03, "O": 0.11}}, "ground_state": {"method": "r²SCAN+U", "program": "dft", "energy_above_hull_meV_per_atom": 22, "band_gap_eV": 2.74, "magnetic_order": "antiferromagnetic"}, "run_times": {"this_property": ["HSE06 single point with band energies (24 atoms, 45 k-points, bands at 9 k-points, spin-polarised): 42 s on 16 vCPUs (AMD EPYC)."]}}